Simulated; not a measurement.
{"formula": "GdMo2Al4", "space_group": "I4/mmm", "property": "electric field gradients and quadrupole couplings", "method": {"name": "r²SCAN", "program": "dft", "known_error": "In our tests on 74 crystals, none a known magnet or with a U, 83 quadrupole couplings lay typically 10% from the measured ones, but small ones can be far off, and in four salts with nearly degenerate d orbitals Fe's Mössbauer splittings were mostly 1.6 to 3 times too large."}, "notes": ["The gradients are for atoms at rest. Vzz is the tensor's principal value of largest size. A coupling is the size of eQVzz/h, for the isotope's tabulated quadrupole moment Q (Stone, IAEA, INDC(NDS)-0833, 2021).", "Spin–orbit coupling is left out, which can move the gradients at and beside Gd. In our tests it moved some heavy elements' by next to nothing, and Bi's in Bi₂Se₃ by over half.", "The gradient at Gd is less sure than the known error says: in our tests on three metals, Gd's was 0.4 to 1.6 times the measured one.", "The gradients are those of the magnetic state, whose order, uneven filling of the orbitals or slight distortion can give a site a gradient or an asymmetry that the structure's symmetry forbids. Where it makes a site's atoms differ, the largest is given. An NQR line leaves out the hyperfine field of that order, which would split it.", "The remaining notes are on the crystal's structure and ground state.", "r²SCAN can choose the wrong magnetic order in a metal."], "caution": "Some of these results are doubtful; see the notes after them.", "values": {"sites": {"Gd": {"Vzz_1e21_V_per_m2": 3.25, "asymmetry": 0.0, "isotope": "155Gd", "quadrupole_coupling_size_MHz": 99.8, "highest_NQR_line_MHz": 49.9}, "Mo": {"Vzz_1e21_V_per_m2": -10.8, "asymmetry": 0.0, "isotope": "95Mo", "quadrupole_coupling_size_MHz": 5.75, "highest_NQR_line_MHz": 1.73}, "Al": {"Vzz_1e21_V_per_m2": -2.88, "asymmetry": 0.3, "Vzz_axis": "at right angles to c", "isotope": "27Al", "quadrupole_coupling_size_MHz": 10.2, "highest_NQR_line_MHz": 3.01}}}, "structure": {"cell": {"a": 6.739, "c": 5.337}, "sites": [["Gd", "2a", 0, 0, 0], ["Mo", "4d", 0, 0.5, 0.25], ["Al", "8h", 0.3058, 0.3058, 0]], "relaxed_in": "r²SCAN", "starting_structure": "a calculated one from the Open Quantum Materials Database"}, "ground_state": {"method": "r²SCAN", "program": "dft", "energy_above_hull_meV_per_atom": 27, "magnetic_order": "ferromagnetic"}, "notes_on_the_results": {"notes": ["By Löwdin's projections, Al's p orbital along the axis of Vzz holds 0.85 electrons, and the two across it 0.71 each on average. These counts move charge from anions to cations, so they compare only between sites with like neighbours, and to about 0.03 electron. In our tests an imbalance of under 0.2 electron followed the gradient poorly.", "At Gd and Mo, a coarser mesh of k-points may change the gradient by up to a quarter, or by 0.04 × 10²¹ V/m² where it is small."]}, "run_times": {"this_property": ["r²SCAN single point with electric field gradients, 2 runs (7 atoms, spin-polarised): 37 s (1,536 k-points) and 87 s (15×15×15 k-mesh) on 16 vCPUs (AMD EPYC).", "r²SCAN single point (7 atoms, 9×9×9 k-mesh, spin-polarised): 70 s on 4 vCPUs (AMD EPYC).", "Together these used 38 vCPU-minutes."]}}